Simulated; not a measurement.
{"formula": "BaCaSiS4", "space_group": "P2_1/m", "property": "surface energy and band edges", "of": {"face": "(0 0 1)", "termination": "Ba, with S at 0.61 Å beneath it as cut"}, "method": {"name": "r²SCAN+rVV10 on a slab, with HSE06 for the band edges that are marked so", "program": "dft", "known_error": "In our tests on ten faces, ionisation energies were on average 0.4 eV off in HSE06 and 0.8 in r²SCAN, and up to 1.1 and 1.7 too low (MgO), and seven faces' affinities 0.3 and 0.4 eV off on average, and up to 0.9 and 1.2; the surface energy is untested."}, "notes": ["The cut breaks 13.9 Ba–S (3.17 to 3.27 Å) bonds per nm², for the two new faces together.", "The slab is bare and stoichiometric. A learned potential (PET-OMat) chose its cut and starting positions, from which r²SCAN+rVV10 relaxed it, with its middle held. A reconstruction may have been missed.", "The remaining notes are on the crystal's structure and ground state.", "The gap in r²SCAN+rVV10 is typically 20 to 30% too narrow, by our tests."], "structure": {"cell": {"a": 6.485, "b": 6.642, "c": 8.358, "beta": 108.11}, "sites": [["Ba", "2e", 0.2291, 0.25, 0.43], ["Ca", "2e", 0.2722, 0.25, 0.9484], ["Si", "2e", 0.7169, 0.25, 0.8149], ["S", "2e", 0.9057, 0.25, 0.6468], ["S", "2e", 0.909, 0.25, 0.0683], ["S", "4f", 0.4973, 0.5001, 0.2345]], "relaxed_in": "r²SCAN+rVV10", "starting_structure": "a calculated one from the Alexandria database", "slab": {"atoms": 42, "thickness_A": 23.8, "surface_cell": {"a": 6.48, "b": 6.64, "gamma": 90.0}}}, "values": {"surface_energy_J_per_m2": 0.57, "ionisation_energy_eV": 3.67, "electron_affinity_eV": 0.67, "ionisation_energy_hse06_eV": 4.0, "electron_affinity_hse06_eV": 0.38, "tensile_surface_stress_averaged_over_directions_N_per_m": 0.3, "outer_atoms_move_out_from_slab_middle_A": {"Ba": -0.3}}, "ground_state": {"method": "r²SCAN+rVV10", "program": "dft", "energy_above_hull_meV_per_atom": 0, "magnetic_order": "none"}, "run_times": {"this_property": ["The learned potential PET-OMat, first guess at the structure, which DFT may not use (14 atoms): 11 s on 4 vCPUs (AMD EPYC).", "The learned potential PET-OMat, screening and relaxations of candidate slabs, 3 runs (at most 128 atoms): from 48 s (1 face) to 5.8 min (13 faces) on 16 vCPUs (AMD EPYC), summing to 7.7 min.", "r²SCAN+rVV10 relaxation in a fixed cell, 6 runs (cell with vacuum): from 14 s (28 atoms, 6 k-points, 5 steps) to 22 s (42 atoms, 9 k-points, 5 steps) on 16 vCPUs (AMD EPYC), summing to 1.9 min.", "r²SCAN+rVV10 single point, 6 runs (cell with vacuum): from 12 s (28 atoms, 12 k-points) to 23 s (42 atoms, 16 k-points) on 16 vCPUs (AMD EPYC), summing to 96 s.", "r²SCAN+rVV10 single point, 6 runs: from 14 s (14 atoms, 48 k-points) to 24 s (14 atoms, 4×4×4 k-mesh) on 4 vCPUs (AMD EPYC), summing to 1.8 min.", "r²SCAN+rVV10 single point with band energies, 3 runs (42 atoms, cell with vacuum): from 37 s (16 k-points, bands at 16 k-points) to 49 s (12 k-points, bands at 20 k-points) on 16 vCPUs, summing to 2.1 min.", "r²SCAN+rVV10 single point with band energies, 2 runs (14 atoms, bands at 1 k-point): 10 s (30 k-points) and 10 s (24 k-points) on 4 vCPUs (AMD EPYC).", "HSE06 single point with band energies (14 atoms, 30 k-points, bands at 2 k-points): 21 s on 16 vCPUs (AMD EPYC).", "HSE06 single point, 3 runs (28 atoms, 4 k-points, cell with vacuum): 21 to 26 s each on 16 vCPUs (AMD EPYC), summing to 70 s.", "Together these used 4.1 vCPU-hours.", "These runs were for 3 cuts of its faces together."]}}